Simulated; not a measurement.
{"material": "amorphous Hf₆₀Sc₃₀Al₁₀ oxynitride with 31% N", "nominal_atomic_percent": {"Al": 3.91, "Hf": 23.45, "N": 18.88, "O": 42.03, "Sc": 11.73}, "how_its_cells_were_made": "The learned potential PET-MAD-S 1.6 cooled 6 melts of about 100 atoms (starting temperature 4400 to 4500 K) at 98 to 300 K/ps, with its pressure corrected to DFT's, to 45% of their starting temperature, and then to 300 K in a few ps. VASP, in r²SCAN+rVV10 without spin, then relaxed each glass's atoms and volume at 0 K. Springs kept the hot anions from pairing. So fast a quench leaves more disorder than a real glass has, and the composition may really crystallise or unmix.", "cell": "Number 2 of 6. One cell's values scatter about the glass's.", "atoms_in_the_cell": {"Al": 4, "Hf": 22, "N": 18, "O": 41, "Sc": 12}, "structure": {"method": "A learned potential's quench, last relaxed in r²SCAN+rVV10 by our DFT code.", "cubic_cell_side_angstrom": 10.679, "positions_angstrom": {"Al": [[4.4, 9.51, 6.71], [3.11, 2.53, 8.34], [8.19, 6.54, 8.67], [8.32, 4.37, 1.45]], "Hf": [[6.29, 1.78, 7.6], [9.03, 0.21, 5.2], [2.71, 4.3, 3.31], [1.99, 7.04, 2.31], [2.65, 5.28, 9.65], [1.42, 3.14, 5.87], [8.44, 1.37, 10.15], [10.3, 6.56, 0.27], [7.5, 3.28, 4.5], [2.01, 6.23, 6.44], [0.38, 10.43, 1.82], [9.44, 3.81, 7.53], [5.02, 7.42, 0.87], [6.17, 1.84, 1.78], [1.53, 9.66, 4.84], [6.07, 4.49, 10.0], [10.43, 8.61, 7.67], [3.24, 2.08, 0.46], [10.39, 5.31, 4.29], [6.74, 9.71, 3.03], [4.71, 10.12, 9.99], [8.03, 9.01, 0.31]], "N": [[6.86, 5.39, 0.95], [5.11, 8.54, 2.78], [3.54, 8.74, 0.47], [1.81, 6.03, 4.2], [4.54, 5.82, 10.07], [7.41, 0.11, 1.26], [2.67, 6.8, 8.32], [10.4, 10.22, 3.73], [0.36, 4.88, 6.34], [2.07, 3.19, 9.74], [1.69, 6.42, 0.34], [7.91, 9.26, 4.66], [5.92, 3.31, 3.2], [3.4, 3.36, 4.93], [1.86, 8.93, 2.94], [3.96, 6.01, 2.55], [6.16, 8.52, 10.02], [8.49, 7.93, 7.49]], "O": [[4.83, 3.17, 8.2], [10.11, 1.27, 0.81], [7.77, 2.79, 0.81], [7.8, 8.15, 2.14], [10.05, 2.3, 9.15], [1.0, 9.9, 8.79], [2.15, 1.64, 7.13], [8.49, 7.16, 10.29], [5.86, 8.47, 6.82], [6.59, 5.8, 8.37], [2.16, 3.36, 1.64], [0.19, 7.53, 9.22], [10.16, 8.8, 1.06], [10.62, 10.31, 6.43], [4.14, 6.21, 6.23], [6.21, 6.3, 4.52], [5.06, 3.02, 0.44], [2.11, 0.61, 1.35], [4.88, 0.51, 6.57], [0.94, 7.96, 6.2], [3.41, 8.8, 5.46], [5.41, 0.56, 3.38], [8.65, 4.45, 3.21], [2.76, 0.47, 4.33], [9.26, 6.89, 4.75], [10.31, 2.2, 6.43], [0.79, 3.54, 3.96], [6.0, 2.81, 5.86], [4.64, 0.61, 1.03], [2.71, 4.2, 7.33], [9.91, 4.58, 0.71], [8.81, 10.14, 9.4], [10.56, 6.58, 2.43], [9.41, 5.28, 8.82], [6.36, 0.51, 9.2], [3.87, 9.15, 8.37], [3.58, 1.09, 9.36], [8.13, 1.53, 4.03], [7.58, 2.9, 8.73], [8.28, 4.33, 6.04], [7.79, 0.53, 6.91]], "Sc": [[0.4, 3.01, 0.3], [9.45, 8.24, 3.27], [7.26, 9.52, 8.02], [2.1, 8.34, 9.59], [7.54, 7.45, 5.64], [4.44, 1.54, 4.83], [3.6, 10.05, 2.42], [4.57, 4.28, 6.39], [4.83, 7.11, 8.27], [5.93, 5.27, 2.78], [0.49, 0.95, 7.97], [4.42, 7.27, 4.36]]}}, "density": {"method": "The volume that VASP's r²SCAN+rVV10 gave after the learned potential's quench.", "known_error": "It was 4% from the measured density (root mean square) in 45 oxide glasses and dense films.", "g_per_cm3": 7.48}, "thermal_conductivity": {"method": "Calculated by the harmonic theory of Allen and Feldman, in r²SCAN+rVV10 without spin, by our plane-wave PAW DFT code. That relaxed the cell's atoms again at its volume, to 0.003 eV/Å, and found its force constants by perturbation theory, at 500 eV and Γ. They were interpolated to 4×4×4 wavevectors, with the long-ranged forces of the Born charges. A mode's diffusivity sums its couplings to the others by the heat flux, and we gave that sum's delta function a Gaussian's standard deviation of 1.2 meV, which is four spacings of the lower half of the modes. The modes have Bose–Einstein statistics, and the structure is frozen at every temperature. Anharmonicity, the long free paths of sound waves, any electrons' heat and a film's interfaces are left out.", "known_error": "It usually reads low, and it failed its check on films. For about 55 bulk oxide glasses at room temperature, it gave a median 0.8 of the measured value, and 0.65 to 1.1 for eight in ten. About a quarter of those were measured as diffusivities, which we multiplied by our own heat capacities. For 19 oxide and nitride films the median was 0.8 too, but that range was 0.5 to 1.6, and it predicted the changes between one laboratory's films no better than assuming none. In–Zn and In–Ga–Zn oxides read 0.45 to 0.75, and no oxide of Hf or Zr could be checked. Other temperatures are nearly unchecked, and the cold values can be much lower still, as Si₃N₄'s was at 100 K.", "at_300_k_w_per_m_k": 0.825, "along_x_y_and_z_at_300_k_w_per_m_k": [0.857, 0.846, 0.773], "by_temperature_w_per_m_k": {"100 K": 0.393, "150 K": 0.551, "200 K": 0.672, "250 K": 0.761, "300 K": 0.825, "400 K": 0.907, "500 K": 0.953, "600 K": 0.981}}, "dielectric_response": {"method": "Perturbation theory in r²SCAN+rVV10 by our DFT code, on a shifted 2×2×2 mesh, with the ions' part from the harmonic modes at Γ. One soft mode can dominate that part in a cell.", "known_error": "These weren't themselves checked against measurements. In 356 oxide cells both constants were a median 2% above those of a method in VASP, whose static constant erred by about 25% against measured oxides. That one was 1.6 to 1.8 times too high for five of nine films with much La or Zr, and only 0.4 to 0.6 of the four highest measured constants, those of Nb₂O₅, SrTa₂O₆, LaLuO₃ and a bismuth borate.", "electronic_dielectric_constant": 5.06, "static_dielectric_constant": 26.4, "mean_born_charges_e": {"Al": 2.99, "Hf": 4.75, "N": -3.06, "O": -2.55, "Sc": 3.61}}, "notes_on_the_results": {"remarks": ["3 of the 6 melts showed Bragg peaks at first, and ended amorphous only when cooled again, faster."]}, "run_times": ["r²SCAN+rVV10 relaxation, perturbation theory with a field and Allen–Feldman sums in our DFT code (97 atoms): 817 s on 16 vCPUs (AMD EPYC)."]}